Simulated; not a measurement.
{"formula": "Y3PdPt8", "space_group": "R3m", "property": "relaxed structure and formation energy", "method": {"name": "r²SCAN", "program": "our DFT code", "known_error": "On alloys and other crystals with few anions or none in our tests, it missed measured formation enthalpies by 0.05 eV per atom and volumes by 1.5% on average. Its competing phases and elements may have used any of our builds. Put on one zero, their energies agreed within 0.13 meV per atom in nine of ten, but about one magnetic run in fifty ended in another state."}, "notes": ["A learned potential took the relaxation's first steps, and DFT finished it. No distortion of lower symmetry was looked for, except any that an order of spins or orbitals brings, so the crystal may be unstable against one.", "The values with spin–orbit coupling rest on a further run, with no atom moved. All the others leave it out. In our tests on six compounds, our DFT code and VASP differed by 0.01 eV per atom on average in the coupling's effect on the formation energy.", "The hull is built from a list of measured and predicted phases of these elements, in the same method. Most of those were relaxed by a learned potential and then loosely by DFT, which in a few left the potential's cell as it was.", "In our tests the cohesive energies of 22 transition metals missed by 0.4 eV per atom on average, and a compound carries its elements' errors in proportion.", "The states at the Fermi level are averaged over about 0.1 eV.", "A label such as Y1 counts that element's sites, in the structure's order.", "The formation energy is relative to hcp Y (ferromagnetic in r²SCAN, unlike the real metal; the moments lower that metal by about 40 meV per Y atom), fcc Pd (ferromagnetic in r²SCAN, unlike the real metal; the moments lower that metal by about 10 meV per Pd atom) and fcc Pt.", "Our list of phases has no other structure of this formula, so none was compared."], "structure": {"cell": {"a": 5.353, "c": 26.32}, "sites": [["Y", "3a", 0, 0, 0], ["Y", "3a", 0, 0, 0.1315], ["Y", "3a", 0, 0, 0.5226], ["Pd", "3a", 0, 0, 0.6402], ["Pt", "3a", 0, 0, 0.3209], ["Pt", "3a", 0, 0, 0.8209], ["Pt", "9b", 0.1667, 0.8333, 0.4047], ["Pt", "9b", 0.1681, 0.8319, 0.9038]], "relaxed_in": "r²SCAN", "before_relaxation": {"source": "a calculated one from the Alexandria database", "space_group": "R3m", "cell": {"a": 5.402, "c": 26.407}, "sites": [["Y", "3a", 0, 0, 0], ["Y", "3a", 0, 0, 0.1311], ["Y", "3a", 0, 0, 0.5218], ["Pd", "3a", 0, 0, 0.6408], ["Pt", "3a", 0, 0, 0.3205], ["Pt", "3a", 0, 0, 0.8207], ["Pt", "9b", 0.1665, 0.8335, 0.4045], ["Pt", "9b", 0.1682, 0.8318, 0.9033]]}}, "values": {"formation_energy_eV_per_atom": -1.008, "energy_above_hull_meV_per_atom": 33, "cohesive_energy_eV_per_atom": 6.17, "band_gap_eV": 0.0, "states_at_fermi_level_per_eV_per_atom": 0.76, "unenhanced_sommerfeld_coefficient_mJ_per_K2_per_mol_of_atoms": 1.8, "density_g_per_cm3": 14.75, "volume_Å3_per_atom": 18.14, "magnetic_order": "none", "formation_energy_with_spin_orbit_eV_per_atom": -0.991, "band_gap_with_spin_orbit_eV": 0.0, "states_at_fermi_level_with_spin_orbit_per_eV_per_atom": 0.76, "dimensions_of_bonding": 3, "is_polar": true, "nearest_neighbours_Å": {"Pt–Pt": 2.65, "Y–Pt": 2.96, "Pd–Pt": 3.0}, "neighbours": {"Y1": "12 Pt (3 at 2.97, 3 at 3.11 and 6 at 3.27 Å), 3 Pd at 3.17 Å and 1 Y at 3.46 Å", "Y2": "12 Pt (6 at 3.11, 3 at 3.15 and 3 at 3.18 Å) and 4 Y (3 at 3.44 and 1 at 3.46 Å)", "Y3": "12 Pt (6 at 2.96, 3 at 3.22 and 3 at 3.46 Å), 1 Pd at 3.10 Å and 3 Y at 3.44 Å", "Pd": "12 Pt (3 at 3.00, 3 at 3.11 and 6 at 3.25 Å) and 4 Y (1 at 3.10 and 3 at 3.17 Å)", "Pt1": "6 Pt (3 at 2.68 and 3 at 2.69 Å), 3 Y at 3.11 Å and 3 Pd at 3.11 Å [icosahedron]", "Pt2": "6 Pt (3 at 2.67 and 3 at 2.68 Å) and 6 Y (3 at 3.15 and 3 at 3.22 Å) [icosahedron]", "Pt3": "6 Pt (1 at 2.67, 4 at 2.68 and 1 at 2.69 Å), 1 Pd at 3.00 Å and 5 Y (2 at 3.11, 2 at 3.27 and 1 at 3.46 Å) [icosahedron]", "Pt4": "6 Pt (2 at 2.65, 2 at 2.68 and 2 at 2.70 Å), 4 Y (2 at 2.96, 1 at 2.97 and 1 at 3.18 Å) and 2 Pd at 3.25 Å [icosahedron]"}, "lowest_mixture_of_other_formulas": [{"formula": "YPt3", "space_group": "Pm-3m", "share_of_atoms": 0.667, "formation_energy_eV_per_atom": -1.057, "structure_is_from": "the Materials Project"}, {"formula": "YPdPt2", "space_group": "P4/mmm", "share_of_atoms": 0.333, "formation_energy_eV_per_atom": -1.012, "structure_is_from": "Alexandria"}], "energy_above_that_mixture_meV_per_atom": 33}, "notes_on_the_results": {"notes": ["No lower state came from starting with parallel spins."]}, "run_times": {"relaxation_and_ground_state": ["The learned potential PET-MAD, first guess at the structure, which DFT may not use (12 atoms): 15 s on 4 vCPUs (Intel Xeon).", "Our DFT code, r²SCAN single point, 5 runs (12 atoms): from 15 s (196 k-points, light settings) to 38 s (196 k-points, spin-polarised, light settings) on 4 vCPUs (Intel Xeon), summing to 2.3 min.", "Our DFT code, r²SCAN relaxation (12 atoms, 196 k-points, 4 steps): 15 s on 16 vCPUs (Intel Xeon).", "Our DFT code, r²SCAN single point with band energies (12 atoms, 242 k-points, bands at 98 k-points): 26 s on 16 vCPUs (Intel Xeon).", "Our DFT code, r²SCAN single point with density of states (12 atoms, 108 k-points, 864-point k-mesh for the density of states): 15 s on 16 vCPUs (Intel Xeon).", "Our DFT code, r²SCAN+SOC single point with density of states (12 atoms, 108 k-points, 864-point k-mesh for the density of states): 53 s on 16 vCPUs (Intel Xeon).", "Together these used 39 vCPU-minutes."]}}